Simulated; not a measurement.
{"formula": "TbCoGe", "space_group": "Pnma", "property": "magnetic moments under pressure", "method": {"name": "r²SCAN, from cells of slightly less and more volume with the shape and atoms relaxed, at 0 K", "program": "our DFT code", "known_error": "In our tests of r²SCAN on three strongly magnetic metals, the net moment's fall with pressure was within 12% of the measured one in two of them, but three times too small in YFe₂, and in 29 crystals whose d ln m/d ln V was 1 or more, another meta-GGA found no magnetic order in half, and typically differed by a factor of two in the rest; none of those tests used our PAW files with 4f in the core."}, "notes": ["The remaining notes are on the crystal's structure and ground state.", "A real form can lie above another if it is made at high pressure or temperature. DFT can also misrank two forms, as r²SCAN puts rutile above anatase, and hcp Co above bcc.", "Tb is calculated as trivalent, with its 4f electrons held in the core, so their moment and levels are left out. Its PAW file is pslibrary's, regenerated with an added f projector that was set by agreement with VASP.", "r²SCAN puts the magnetic metals Cr, Fe and Co too low in energy beside many of their compounds, so one that has been made can seem unstable, most of all where that element is among its competing phases.", "A non-collinear magnetic order, of which none was calculated, may be lower.", "r²SCAN can give a metal moments that are too large, or that the real one lacks, and can choose the wrong order."], "caution": "The crystal's structure or ground state is in some doubt; see the notes after the results.", "values": {"log_moment_slope_with_log_volume": 2.84, "hydrostatic_bulk_modulus_GPa": 76.2}, "structure": {"cell": {"a": 7.027, "b": 4.304, "c": 7.065}, "sites": [["Tb", "4c", 0.0206, 0.25, 0.2005], ["Co", "4c", 0.3433, 0.25, 0.9305], ["Ge", "4c", 0.2006, 0.25, 0.6026]], "relaxed_in": "r²SCAN", "starting_structure": "a calculated one from the Materials Project"}, "ground_state": {"method": "r²SCAN", "program": "our DFT code", "energy_above_hull_meV_per_atom": 25, "magnetic_order_without_4f_moments": "antiferromagnetic"}, "notes_on_the_results": {"notes": ["With 2% less and more volume (steps of 0.02 in ln V), and the shape and atoms relaxed, in the same magnetic order, the pressure changes by +1.64 and −1.41 GPa, which is a bulk modulus of 76.2 GPa. Each 1% of volume changes a by 0.29%, b by 0.20% and c by 0.51%.", "The integral of the spin density's size, which is 0.56 μB per atom, changes by −5.77% when squeezed and by +5.57% when stretched, so d ln m/d ln V is 2.84.", "The remaining notes are on the crystal's structure and ground state.", "The crystal lies 25 meV per atom above another structure of this formula, one built by analogy with a form of CeCoGe, in space group P4/nmm."]}, "run_times": {"this_property": ["Our DFT code, r²SCAN relaxation in a fixed cell, 8 runs (12 atoms, 400 k-points, spin-polarised): from 64 s (3 steps) to 2.8 min (4 steps) on 16 vCPUs (Intel Xeon), summing to 14 min."]}}